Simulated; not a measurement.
{"formula": "Cs2KCuCl6", "space_group": "Fm-3m", "property": "Bader charges", "method": {"name": "r²SCAN+rVV10, with Bader's analysis of the density", "program": "our DFT code", "known_error": "In our tests on over 100 crystals, our DFT code's and VASP's mean charges of an element differed by 0.01 e in the median, and by about 0.3 e at most, in perchlorates, where our DFT code's match a calculation with all the electrons."}, "notes": ["A Bader charge is not an oxidation state: in a salt it's usually smaller, and in an alloy it also counts how the atoms share the space.", "Our own script averages the atoms' charges, and gives any maximum of the density on a bond between two like atoms of a non-metal or metalloid to those atoms.", "The remaining notes are on the crystal's structure and ground state.", "Without a U, the gap in r²SCAN+rVV10 of a compound with moments on an open d shell can be several times too narrow.", "r²SCAN+rVV10 can choose the wrong magnetic order, or give one to a crystal that really has none."], "structure": {"cell": {"a": 10.535}, "sites": [["Cs", "8c", 0.25, 0.25, 0.25], ["K", "4a", 0, 0, 0], ["Cu", "4b", 0.5, 0.5, 0.5], ["Cl", "24e", 0.2779, 0, 0]], "relaxed_in": "r²SCAN+rVV10", "starting_structure": "a calculated one from the Alexandria database"}, "values": {"mean_charges_e": {"Cs": 0.88, "K": 0.84, "Cu": 1.18, "Cl": -0.63}, "mean_basin_volumes_Å3": {"Cs": 38.4, "K": 18.8, "Cu": 9.2, "Cl": 31.3}}, "ground_state": {"method": "r²SCAN+rVV10", "program": "our DFT code", "energy_above_hull_meV_per_atom": 21, "magnetic_order": "antiferromagnetic"}, "run_times": {"this_property": ["Our DFT code, r²SCAN+rVV10 single point with Bader charges (20 atoms, 64 k-points, spin-polarised): 43 s on 16 vCPUs (Intel Xeon)."]}}